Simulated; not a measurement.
{"formula": "ScCoB2", "space_group": "Pnma", "property": "optical response and colour of a metal", "method": {"name": "r²SCAN", "program": "dft", "known_error": "In our tests on 21 metals, its reflectance near 633 nm missed the measured one by 4 percentage points in the median, but by 19 to 28 in copper, TiN and AuAl₂, and in an earlier test by 38 in VN."}, "notes": ["The spectrum is that of independent particles, without local fields or spin–orbit coupling. The free electrons' damping isn't calculated, but taken as 0.1 eV. The transitions between bands are smeared by 0.1 eV, and their lifetimes, which would smooth peaks and dips, are left out.", "A reflectance is a flat surface's at normal incidence, and the colour is that of its mirror reflection in daylight. They and ε are means over polarisations. The film is free-standing and has that mean ε, and the sunlight is AM1.5G. The sphere is far smaller than the wavelength, and a value for a range is a mean over photon energy.", "The lowest plasmon is taken as the first energy at which ε₁ rises through zero with an ε₂ under 2, or under 5 if that zero is sharp. The strongest peak of energy loss can lie far higher. Over 8 eV ε₁ often grazes zero, so the plasmon can be many eV wide, and another zero could have counted. Its energy hasn't been tested against measurement.", "The remaining notes are on the crystal's structure and ground state.", "r²SCAN puts the magnetic metals Cr, Fe and Co too low in energy beside many of their compounds, so one that has been made can seem unstable, most of all where that element is among its competing phases."], "values": {"unscreened_plasma_energy_of_free_electrons_eV": 1.86, "least_unscreened_plasma_energy_over_polarisations_eV": 1.53, "polarisation_of_plasmon_and_onset": "along a", "lowest_plasmon_eV": 10.72, "interband_onset_eV": null, "reflectance_percent": {"450 nm": 46, "550 nm": 48, "633 nm": 47, "650 nm": 47}, "permittivity_at_633_nm": {"ε1": 6.4, "ε2": 17}, "interband_ε2": {"0.5 eV": 22, "0.75 eV": 27, "1 eV": 26, "1.25 eV": 30, "1.5 eV": 31, "2 eV": 17, "3 eV": 14, "5 eV": 9.4}, "colour_CIELAB": {"L*": 75, "a*": -2, "b*": 2, "C*": 3}, "sunlight_absorbed_by_an_opaque_piece_percent": 48, "daylight_through_a_10_nm_film_percent": 25, "width_of_hyperbolic_range_eV": 0.0, "absorption_of_a_small_sphere_in_water_um2_per_um3": {"400 to 700 nm": 13, "700 to 1350 nm": 4.1}, "mean_interband_ε2_from_800_to_2500_nm": 28}, "structure": {"cell": {"a": 5.495, "b": 5.045, "c": 5.781}, "sites": [["Sc", "4c", 0.0032, 0.25, 0.1623], ["Co", "4c", 0.1807, 0.25, 0.6723], ["B", "8d", 0.1381, 0.5831, 0.4601]], "relaxed_in": "r²SCAN", "starting_structure": "a calculated one from the Alexandria database"}, "ground_state": {"method": "r²SCAN", "program": "dft", "energy_above_hull_meV_per_atom": 28, "magnetic_order": "none"}, "notes_on_the_results": {"notes": ["The free electrons' plasma energy is 1.86 eV (2.2 along a, 1.8 along b and 1.5 along c). The plasmon is given for light polarised along a, where the crystal conducts best. That polarisation's ε₁ first rises through zero at 0.30 eV, but with an ε₂ of 43 that is too damped to count as a plasmon. The lowest zero that is sharp, or has little loss, is the plasmon at 10.72 eV.", "Up to 8 eV, the mean ε₂ of the transitions between bands has a local peak of 35 at 1.4 eV. For light polarised along a, the ε₂ of the transitions between bands is already over 1 at 0.3 eV, the lowest energy that is looked at, so no onset is given. A clear window, in which it stays under 1 just above the plasmon, is looked for only where the plasmon lies under 5 eV.", "At 633 nm, depending on the polarisation, it reflects 45% along a, 48% along b and 48% along c, a contrast of 3 points.", "The absorption of a small sphere of it in water has no strong, clear peak between 0.5 and 5 eV, but rises to 53 μm² per μm³ by 5 eV. The sphere's plasmon needs ε₁ near −3.5 and a small ε₂.", "From 6.80 eV to 8 eV, the highest that is looked at, ε₁ is negative for one polarisation and positive for another, and that is the widest of several such stretches. But to count as hyperbolic it has to be larger in size than ε₂ in both, and no such range is 0.05 eV wide. Within that stretch it comes nearest at 7.75 eV, where ε is 0.32 + 5.7i along a, 1.1 + 5.8i along b and −1.1 + 6.2i along c."]}, "run_times": {"this_property": ["r²SCAN single point with independent-particle optics (16 atoms, 392 k-points, 196-point k-mesh for the optics, 164 bands, k·p interpolation between the k-points): 2.0 min on 4 vCPUs (AMD EPYC)."]}}